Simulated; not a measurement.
{"formula": "Ag2SnSe3", "space_group": "Imm2", "property": "point defect", "of": {"defect": "N on Se's site", "site": ["Se", "2b", 0, 0.5, 0.2707]}, "method": {"name": "HSE06 supercell at one k-point, with the atoms held where r²SCAN+rVV10 left them after a search in PBEsol, and corrected for its size", "program": "VASP 6.6.1, with our DFT code for the band gap and the permittivities, and pydefect 0.10.1 for the correction", "known_error": "Only two deep acceptors' levels were checked, which were 0.06 and 0.13 eV deeper than measured; those tests had no host whose gap r²SCAN closes."}, "notes": ["The values leave out spin–orbit coupling.", "The remaining notes are on the crystal's structure and ground state.", "r²SCAN+rVV10 puts Cu's and Ag's filled d levels too high, so such a compound's gap is typically 0.6 to 1.1 eV too narrow, and can close."], "caution": "Some of these results are doubtful; see the notes after them.", "values": {"host_band_gap_eV": 0.11, "stable_charges": [0, -1], "transition_levels": [{"charges": "0/-1", "above_valence_band_eV": 0.08, "below_conduction_band_eV": 0.03, "kind": "shallow acceptor"}]}, "structure": {"cell": {"a": 4.216, "b": 12.638, "c": 6.156}, "sites": [["Ag", "4d", 0, 0.3357, 0], ["Sn", "2a", 0, 0, 0.0338], ["Se", "2b", 0, 0.5, 0.2707], ["Se", "4d", 0, 0.1679, 0.2512]], "relaxed_in": "r²SCAN+rVV10", "starting_structure": "a calculated one from the Open Quantum Materials Database"}, "ground_state": {"method": "r²SCAN+rVV10", "program": "our DFT code", "energy_above_hull_meV_per_atom": 34, "magnetic_order": "none"}, "notes_on_the_results": {"notes": ["Charges from +1 to −1 were calculated, in a supercell of 48 atoms whose images lie 10.4 Å apart. There, at one mean-value k-point, away from Γ, VASP relaxed nine defect structures with PBEsol, and then, with r²SCAN+rVV10, the best at each charge that the defect held. A relaxation stops, often at its first step in the second functional, once it is predicted to gain under 4 meV more in the first or 8 meV in the second, and that gain is counted. One that runs out of steps may have up to 50 meV left. The size correction (after Kumagai and Oba) uses a static permittivity of 10.0 to 13.0 by axis, from our DFT code's perturbation theory with r²SCAN. That functional gives this crystal next to no gap, so the permittivity is a rough one, from a coarse k-mesh that avoids the points of high symmetry, and with the response to a field in HSE06. Of two sites it is on the one that is lowest at a charge of −1, by 0.45 eV in PBEsol. Its other charges were started only there, and on another site its levels may differ.", "VASP then ran HSE06 on two of the defect's structures and on the perfect cell, with the atoms held. Those are the states that were stable in r²SCAN or might become so, and the hybrid hasn't tested any other charge. The valence-band top is the perfect cell's highest level, moved by r²SCAN's step from its k-point to the true top, and the gap of 0.1 eV is HSE06's by our DFT code.", "As the Fermi level rises through the gap, the defect's charge goes from 0 to −1. (0/−1) is shallow: no deeper state of its hole was found, and a hydrogen-like model with a calculated band mass of 0.76 free-electron masses binds it by roughly 0.084 eV. No positive state was found to be stable in the gap.", "Counting from the valence-band top, the study from r²SCAN+rVV10's energies, in the same gap, has (0/−1) shallow, about 0.084 eV from the valence-band top by a hydrogen-like model.", "At a charge of −1, it has 2 Sn at 2.10 Å and 2 Ag at 2.24 Å, where Se had 2 Ag at 2.66 Å and 2 Sn at 2.66 Å, and lies 0.4 Å off the site.", "In HSE06 some of the charge is in a band at a charge of 0, so that state is left out.", "These further numbers aren't settled. A state at a charge of 0 isn't counted, since some of the charge is in a band. If it is counted, then by HSE06's own states, at 0 and −1, (0/−1) lies 0.21 eV inside the valence band. The energy of so spread a hole depends on the cell. At its one k-point, the perfect crystal's highest filled level lies 0.39 eV below the valence-band top, and the hole gains up to 0.10 eV by exchange with itself.", "With so narrow a gap in r²SCAN the bands are far from parabolic, so the band mass is rough, and so is a shallow level's depth. Only the nearest neighbours are listed, so longer bonds may be left out.", "A shallow level's depth isn't the hybrid's own, since the model takes its mass and permittivity from the study in r²SCAN. The level (0/−1) lies so near the conduction-band bottom that the charge −1 may not be stable.", "In r²SCAN+rVV10 the crystal's bands meet or nearly do, so its step to the valence-band top is rough.", "The remaining notes are on the crystal's structure and ground state.", "Another structure of this formula, one built by analogy in space group Cc, lies 16 meV per atom below the crystal."]}, "run_times": {"this_property": ["Our DFT code, r²SCAN single point, 2 runs (6 atoms): 8 s (72 k-points) and 24 s (540 k-points) on 4 vCPUs (AMD EPYC).", "Our DFT code, r²SCAN single point with band energies, 2 runs (6 atoms, 320 k-points): 13 s (bands at 210 k-points) and 27 s (bands at 711 k-points) on 16 vCPUs (AMD EPYC).", "Our DFT code, r²SCAN single point with band energies, 3 runs (6 atoms): from 12 s (135 k-points, bands at 4 k-points) to 23 s (320 k-points, bands at 36 k-points) on 4 vCPUs (AMD EPYC), summing to 56 s.", "Our DFT code, HSE06 single point with band energies, 3 runs (6 atoms, 135 k-points): from 2.1 min (bands at 5 k-points) to 2.4 min (bands at 7 k-points) on 16 vCPUs (AMD EPYC), summing to 6.8 min.", "Our DFT code, HSE06 single point (6 atoms, 135 k-points): 65 s on 16 vCPUs (AMD EPYC).", "Our DFT code, r²SCAN DFPT permittivity and Born charges with their ground state, stopped by an error (6 atoms, 48 k-points): 79 s on 16 vCPUs (AMD EPYC).", "Our DFT code, HSE06 DFPT permittivity and Born charges with their ground state (6 atoms, 48 k-points): 24 min on 16 vCPUs (AMD EPYC).", "Our DFT code, r²SCAN DFPT Γ-point phonons with their ground state (6 atoms, 48 k-points): 8.5 min on 4 vCPUs (AMD EPYC).", "pydefect, finite-size charge corrections, 9 runs: 2 to 3 s each on 4 vCPUs, summing to 22 s.", "Its runs, timed or not, include those on the perfect crystal, and the semilocal search for the defect's structures."]}}